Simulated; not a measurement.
{"material": "amorphous Nb₇₂Ge₁₄Zr₁₄ oxide", "family": "optical oxide films and glasses", "design": {"base": "Nb", "second": "Ge", "second_percent": 14, "third": "Zr", "third_percent": 14, "fourth": null, "fourth_percent": 0}, "nominal_atomic_percent": {"Ge": 4.17, "Nb": 21.43, "O": 70.24, "Zr": 4.17}, "method": "One cell of this glass, which learned potentials quenched from the melt and DFT then relaxed. One cell's values scatter about the glass's. Springs kept the hot anions from pairing. So fast a quench leaves more disorder than a real glass has, and the composition may really crystallise or unmix. VASP then calculated the cells in r²SCAN+rVV10 at one k-point, without spin. A cell counts as relaxed if no force is over 0.15 eV/Å. A learned potential proposes how the ions follow a strain or a field, and directions in which it slides are pinned. That can leave one cell's modulus a fifth too high. The moduli are Voigt's averages, an upper bound. Neighbours are counted within 1.32 times the cation's usual distance to its three nearest anions, and their means are over the cations. The mean bond length averages each kind of bond's median. The formation energy is from the elements' crystals and molecules, whose runs had their own cutoff and k-meshes, with no correction. The electrons' responses are plain r²SCAN's. The spectrum is of independent electrons on a finer mesh, with the empty bands raised by HSE06's shift. Tauc's line is fitted where α is 30,000 to 200,000 per cm, and no gap is given where it ends well below the cells' lowest transitions. The index is at 633 nm, from ε∞ in a finite field, with that spectrum's dispersion.", "check_against_measurements": {"summary": "Against measurements on dense films and bulk glasses of oxides and oxynitrides, this method's mean error, and its root-mean-square error in a change, were: density 1% low and 5% (45 cases); Young's modulus 18% low and 21% (29 cases); index 1% high and 3% (34 cases); dielectric constant κ 3% low and 37% (76 cases); Tauc gap 13% low and 23% (31 cases, and 1 with no value). Over amorphous materials of all sorts, they were 1% high and 2% for 50 bond lengths, and 1% high and 13% for 53 coordination numbers. No formation energy or thermal conductivity was compared.", "properties": {"density": {"bar": "met", "least_change_taken_as_resolved": "12%"}, "Young's modulus": {"bar": "missed, with an error in a change of 21% (23% among films), against a bar of 11% and 64% for predicting no change", "least_change_taken_as_resolved": "26%"}, "refractive index": {"bar": "missed, with an error in a change of 4.1% among films, against a bar of 3.5% and 19% for predicting no change", "least_change_taken_as_resolved": "7%"}, "dielectric constant κ": {"bar": "missed, with an error in a change of 37% (45% among films), against a bar of 15% and 90% for predicting no change", "least_change_taken_as_resolved": "57%"}, "Tauc gap": {"bar": "missed, with an error in a change of 23%, against a bar of 9% and 39% for predicting no change", "least_change_taken_as_resolved": "26%"}, "mean bond length": {"bar": "missed, with an error in a change of 2.7% among films, against a bar of 2% and 22% for predicting no change", "least_change_taken_as_resolved": "4%"}, "mean coordination number": {"bar": "missed, with an error in a change of 13% (15% among films), against a bar of 10% and 69% for predicting no change", "least_change_taken_as_resolved": "17%"}}}, "atoms_in_the_cell": {"Ge": 4, "Nb": 22, "O": 71, "Zr": 4}, "density_g_per_cm3": 3.982, "youngs_modulus_gpa": 66.992, "mean_coordination": 5.433, "mean_bond_length_angstrom": 1.969, "formation_energy_ev_per_atom": -2.779, "static_dielectric_constant": 15.741, "refractive_index": 2.018, "tauc_gap_ev": 4.088, "bulk_modulus_gpa": 43.018, "shear_modulus_gpa": 27.003, "electronic_dielectric_constant": 3.879, "hse06_gap_between_levels_at_gamma_ev": 4.113, "failures": [], "structure_from_the_learned_potential": {"cubic_cell_side_angstrom": 11.669, "positions_angstrom": {"Ge": [[9.064, 2.956, 2.568], [2.68, 9.228, 8.355], [10.14, 5.743, 1.277], [3.571, 1.785, 5.477]], "Nb": [[3.278, 7.675, 1.03], [4.63, 10.591, 6.286], [5.666, 8.797, 10.385], [11.386, 8.672, 9.029], [7.299, 3.134, 8.466], [5.164, 6.402, 3.361], [10.392, 8.926, 0.473], [0.734, 2.211, 3.584], [2.328, 1.641, 0.276], [9.308, 1.625, 11.165], [0.024, 4.118, 10.359], [4.717, 0.054, 3.229], [4.6, 0.53, 9.045], [6.833, 9.472, 4.044], [8.301, 10.549, 10.257], [2.8, 6.224, 9.381], [5.613, 5.203, 11.236], [9.513, 5.842, 7.799], [2.922, 8.367, 4.715], [1.332, 10.65, 2.175], [5.28, 3.008, 2.203], [1.031, 5.871, 3.44]], "O": [[9.067, 4.407, 1.526], [4.598, 1.98, 3.948], [3.533, 11.614, 4.826], [1.222, 4.179, 4.038], [8.359, 11.115, 8.512], [4.904, 6.335, 1.403], [6.91, 9.781, 11.612], [11.41, 9.614, 1.917], [10.936, 5.996, 2.815], [4.681, 4.483, 3.169], [3.813, 7.884, 3.013], [8.148, 2.659, 6.861], [3.484, 1.072, 10.42], [1.24, 0.135, 0.542], [6.115, 6.932, 10.623], [3.999, 5.927, 7.97], [5.987, 1.787, 8.834], [9.181, 10.396, 0.608], [6.293, 4.238, 7.061], [5.695, 10.303, 2.37], [10.739, 4.162, 8.872], [6.058, 1.123, 2.134], [6.018, 11.199, 4.762], [9.757, 9.217, 10.179], [10.72, 2.846, 11.457], [0.129, 8.444, 11.037], [3.649, 3.445, 6.085], [3.507, 10.859, 8.05], [7.598, 0.501, 11.2], [4.808, 9.14, 4.902], [1.745, 7.628, 8.508], [8.476, 7.315, 7.515], [2.558, 7.112, 11.089], [1.51, 2.451, 1.948], [6.275, 5.484, 4.865], [6.308, 4.14, 9.962], [1.482, 2.776, 10.826], [7.31, 8.982, 9.309], [7.914, 9.139, 5.479], [10.3, 9.329, 7.685], [1.377, 7.175, 4.763], [3.186, 11.651, 2.147], [0.485, 0.34, 3.241], [6.573, 7.679, 3.328], [3.053, 9.078, 6.555], [5.431, 10.844, 9.854], [8.147, 10.312, 3.042], [10.056, 0.206, 10.401], [2.075, 6.178, 2.005], [10.551, 2.756, 3.488], [1.81, 1.844, 5.09], [11.221, 5.487, 11.591], [10.929, 6.854, 8.664], [8.272, 4.917, 8.708], [3.925, 2.587, 1.053], [6.31, 4.009, 1.024], [4.6, 8.769, 0.27], [1.144, 9.962, 8.824], [8.587, 2.516, 9.713], [9.466, 7.331, 0.969], [4.49, 0.97, 6.833], [1.534, 4.943, 9.355], [3.909, 5.041, 10.667], [7.73, 3.21, 3.676], [6.107, 10.139, 7.195], [1.996, 9.68, 3.834], [9.38, 5.13, 6.031], [4.099, 8.523, 9.242], [2.203, 9.146, 1.299], [3.92, 6.49, 4.945], [8.807, 1.571, 1.512]], "Zr": [[8.21, 9.346, 7.451], [4.635, 5.069, 6.289], [7.35, 11.211, 1.419], [7.73, 4.138, 5.506]]}}, "structure_relaxed_by_dft": {"cubic_cell_side_angstrom": 11.695, "positions_angstrom": {"Ge": [[9.073, 2.95, 2.557], [2.672, 9.263, 8.365], [10.146, 5.747, 1.259], [3.618, 1.801, 5.486]], "Nb": [[3.269, 7.696, 1.015], [4.625, 10.62, 6.319], [5.662, 8.809, 10.389], [11.418, 8.67, 9.064], [7.301, 3.162, 8.52], [5.176, 6.42, 3.372], [10.388, 8.944, 0.465], [0.735, 2.235, 3.606], [2.392, 1.67, 0.313], [9.333, 1.597, 11.174], [0.031, 4.101, 10.394], [4.745, 0.05, 3.246], [4.615, 0.539, 9.077], [6.843, 9.507, 4.051], [8.297, 10.556, 10.259], [2.775, 6.255, 9.404], [5.602, 5.231, 11.273], [9.548, 5.814, 7.85], [2.936, 8.411, 4.706], [1.329, 10.699, 2.176], [5.356, 3.024, 2.243], [1.024, 5.896, 3.404]], "O": [[9.077, 4.399, 1.503], [4.659, 1.984, 3.97], [3.566, 11.661, 4.853], [1.206, 4.204, 4.011], [8.347, 11.116, 8.516], [4.888, 6.359, 1.399], [6.904, 9.803, 11.612], [11.437, 9.668, 1.875], [10.946, 6.009, 2.797], [4.709, 4.495, 3.184], [3.79, 7.874, 3.008], [8.078, 2.634, 6.882], [3.529, 1.046, 10.497], [1.289, 0.155, 0.562], [6.111, 6.95, 10.646], [3.994, 5.963, 8.004], [5.989, 1.811, 8.88], [9.167, 10.412, 0.606], [6.356, 4.351, 7.123], [5.706, 10.323, 2.367], [10.776, 4.145, 8.903], [6.091, 1.118, 2.153], [6.042, 11.22, 4.781], [9.767, 9.226, 10.219], [10.751, 2.82, 11.466], [0.117, 8.469, 11.068], [3.742, 3.458, 6.106], [3.498, 10.901, 8.08], [7.612, 0.499, 11.201], [4.796, 9.194, 4.863], [1.716, 7.663, 8.497], [8.504, 7.288, 7.527], [2.524, 7.171, 11.086], [1.514, 2.449, 1.973], [6.29, 5.48, 4.867], [6.288, 4.164, 9.989], [1.542, 2.822, 10.906], [7.329, 8.963, 9.329], [7.907, 9.123, 5.489], [10.313, 9.309, 7.726], [1.422, 7.188, 4.722], [3.217, 11.683, 2.174], [0.492, 0.353, 3.239], [6.564, 7.699, 3.338], [3.084, 9.109, 6.571], [5.479, 10.863, 9.834], [8.154, 10.356, 3.058], [10.074, 0.173, 10.407], [2.055, 6.193, 1.953], [10.551, 2.753, 3.494], [1.861, 1.884, 5.076], [11.238, 5.484, 11.607], [10.949, 6.848, 8.703], [8.323, 4.918, 8.81], [3.974, 2.589, 1.109], [6.325, 4.041, 1.029], [4.603, 8.791, 0.249], [1.129, 9.991, 8.854], [8.598, 2.497, 9.729], [9.467, 7.339, 0.949], [4.523, 0.966, 6.867], [1.528, 4.963, 9.378], [3.893, 5.092, 10.707], [7.704, 3.22, 3.638], [6.093, 10.096, 7.194], [2.013, 9.731, 3.83], [9.391, 5.08, 6.079], [4.089, 8.547, 9.253], [2.22, 9.175, 1.303], [3.984, 6.545, 4.983], [8.824, 1.561, 1.497]], "Zr": [[8.226, 9.31, 7.463], [4.682, 5.121, 6.331], [7.36, 11.234, 1.407], [7.743, 4.121, 5.527]]}}, "run_times": ["melt and quench on the learned potential PET-MAD-S 1.6 (with VASP's single points, to correct its pressure), 6 runs (97 to 104 atoms): 8,528 to 11,333 s each on 4 vCPUs (AMD EPYC).", "r²SCAN+rVV10 relaxation in VASP, 6 runs (97 to 104 atoms): 852 to 2,145 s each on 16 vCPUs (AMD EPYC, Intel Xeon).", "r²SCAN response to a field in VASP, 4 runs (97 to 101 atoms): 3,506 to 5,817 s each on 16 vCPUs (AMD EPYC, Intel Xeon).", "r²SCAN response to a field in VASP (again, by damped steps, as the Born charges had missed their sum rule) (101 atoms): 7,959 s on 16 vCPUs (AMD EPYC).", "r²SCAN+rVV10 force constants in VASP, 4 runs (97 to 101 atoms): 1,032 to 1,455 s each on 16 vCPUs (AMD EPYC, Intel Xeon).", "r²SCAN+rVV10 elastic constants in VASP, 6 runs (97 to 104 atoms): 1,633 to 4,077 s each on 16 vCPUs (AMD EPYC, Intel Xeon).", "HSE06 levels in VASP, 4 runs (97 to 101 atoms): 211 to 520 s each on 16 vCPUs (AMD EPYC, Intel Xeon).", "r²SCAN optical spectrum in VASP, 4 runs (97 to 101 atoms): 535 to 1,979 s each on 16 vCPUs (AMD EPYC, Intel Xeon)."]}